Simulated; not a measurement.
{"kind": "the pinning of a ferroelectric domain wall by a point defect", "material": "HfO₂", "phase": "the polar orthorhombic phase (Pca2₁), with its long axis a, its polar and spacer layers of oxygen stacked along b, and its polar axis c. Its non-polar parent is taken as the cubic fluorite", "condition": "on its own relaxed lattice", "wall": "180° wall on (010), with the tetragonal pattern reversed and the polar layers in register, which is locally Pbca", "domains": "B is A under the operation (a,b,−c) about a cation's site of the cubic fluorite. The tetragonal pattern is the oxygen columns' alternating shift along a.", "route": "As the wall moves, each oxygen stays within its own tetrahedron of cations. A layer at the wall can shear into the monoclinic phase, which may be lower, and isn't counted as a form of this wall.", "defect": "a vacancy of O, neutral", "site": "at (0.25, 0.75, 0.25) of the non-polar parent's cell. The oxygen's site has 3 cation neighbours in A and 3 in B", "method": "Plane-wave PAW DFT at 0 K, with no applied field and no zero-point energy, in our DFT code, whose builds are named with the runs below. The main method is r²SCAN+rVV10, on whose forces the structures were relaxed. The periodic cell has 168 sites and two walls, and is 35 Å long. Its vectors are held at the clean cell's, midway through a step. The defect repeats every 7.3 Å along the wall, one to 53 Å², and every energy is for that area. One wall was put at 4 places, 5.0 Å apart. At each, the defect began on its own site, wherever the switching had carried that, and its diffusion wasn't searched. Deep in a domain the defect lies 12.5 Å or more from either wall. Each time DFT relaxed it, the learned potential PET-MAD then relaxed 11 shaken copies, and DFT tried the lowest other forms that it found, and those from the wall's other places, if any. PET-MAD also relaxed up to 22 starts each time with one nearby oxygen moved by about 1 Å. DFT tried up to three low forms from those, and any like forms from the other places, short of a hop, which lowered none of the structures. Switching carries the defect along, and a wall that leaves it behind wasn't calculated. A wall's stated distance leaves out any slide or lean of under a fifth of a step. At its lowest place, the host's moves and any empty site count from a clean cell whose wall lies only about there, which can shift them by 0.1 Å or more. A climbing elastic band joins each place to the next. It began on the clean wall's path, and on another too where PET-MAD found a lower one from other orders of the moving rows. The values in r²SCAN, PBEsol, LDA and HSE06 are single points on the main method's structures, stretched to each one's own lattice, which tend to agree better than separate relaxations would. Our DFT code's energies are on a shifted 2×2×1 k-mesh, at a cutoff of 540 eV (510 in HSE06). Its search for lower electronic states was on for each of those points. They began as closed shells, and all of the main method's were also tested with spin.", "numerical_checks": "For 55 cases in AlN, GaN and ZnO, a cell of 1.5 or 2 times the area, with longer columns, changed 54 bindings by 0.012 eV on average (7% of their mean size, and 0.15 eV at most, though some under 0.04 eV rose by half or more), and one by 0.22 eV, or 46% (GaN's N vacancy with a charge of +3, which took another form in the wider cell). But the barrier through the defect, less the clean wall's, fell in 46 of the 47 that have one, on average by about 100% of its mean size, and in nine enough to change its sign. For three defects in PbTiO₃, at 2.25 times the area, those two changes were 27% and 87%. For six at HfO₂'s Pbca wall, at twice the area, they were 7% and 104%, and for a charged vacancy the second changed sign. At another of HfO₂'s (010) walls three bindings fell by 8 to 38%, most for a charged vacancy that had held the wall partway through a step. So barriers, and such bindings, hold only for the cell that is named. Other walls of fluorites, and the niobates, hadn't been compared so. In 16 cases VASP's bindings on the same structures differed by 4% on average. Three times as many shaken copies changed none of 15 defects in AlN, HfO₂ and PbTiO₃ by over 1 meV, but shakes can miss a lower form altogether. Only fluorites can have had such starts, and the method says if they did. ", "series": ["The 180° wall on (010), with the tetragonal pattern reversed and the polar layers in register, which is locally Pbca, moving so that each oxygen stays within its own tetrahedron of cations, in HfO₂, on its own relaxed lattice, with a defect at (0.25, 0.75, 0.25) of the non-polar parent's cell, in a supercell of 168 sites, changing the defect", "The 180° wall on (010), with the tetragonal pattern reversed and the polar layers in register, which is locally Pbca, moving so that each oxygen stays within its own tetrahedron of cations, with a vacancy of O, neutral, at (0.25, 0.75, 0.25) of the non-polar parent's cell, in a supercell of 168 sites, changing the crystal"], "lab_check": "No measured wall energy, barrier or binding energy was found for HfO₂ or ZrO₂, so these values are unchecked. Of the first twelve 180° walls calculated in Hf₀.₅Zr₀.₅O₂, the main method's lowest is the one that is locally Pbca, which is the one that has been imaged (PMC8814215). That is a weak test, since earlier calculations agree. A preprint's line scans find more La at two of HfO₂'s walls than in the domains (arXiv:2603.15041), and our mark, set beforehand, was that La paired with a vacancy binds by over 0.05 eV at more than half of the walls. It does so at four of the six that were calculated, one of them by only 0.07 eV, and the other two give no binding, since the vacancy hops. That too is weak, as it tests only a sign, and our rule for telling a hop was settled after those runs.", "frame": "The wall lies in the xy plane, with the domain A above it and B below, and a step moves it upwards, so that B grows. From the non-polar parent, A's cations are shifted against its anions towards +x, and B's towards −x, and at a 90° wall both towards +z as well. A row is a line of atoms along x.", "meanings": "The binding energy is how far the lowest of the wall's places lies below the defect deep in the domain that it prefers. It's about zero or negative for a defect that repels the wall. It's counted from the named site, and another may be far lower even in a domain. The highest climb is the largest rise from any place to a later one as the wall passes, where steps beyond those calculated are taken to have the clean barrier.", "binding_energy_eV": {"r²SCAN+rVV10": 0.013, "r²SCAN": 0.013, "PBEsol": 0.014, "LDA": 0.016, "HSE06": 0.011}, "energy_deep_in_B_less_that_deep_in_A_eV": {"r²SCAN+rVV10": 0.0, "r²SCAN": 0.0, "PBEsol": 0.0, "LDA": 0.0, "HSE06": 0.0}, "clean_wall's_barrier_eV": {"r²SCAN+rVV10": 2.124, "r²SCAN": 2.063, "PBEsol": 1.937, "LDA": 1.975, "HSE06": 1.934}, "barrier_of_the_step_through_the_defect_upwards_and_downwards_eV": {"r²SCAN+rVV10": [1.932, 1.872], "r²SCAN": [1.881, 1.824], "PBEsol": [1.798, 1.74], "LDA": [1.835, 1.773], "HSE06": [1.772, 1.72]}, "highest_climb_to_pass_the_defect_upwards_and_downwards_eV": {"r²SCAN+rVV10": [2.137, 2.137], "r²SCAN": [2.076, 2.076], "PBEsol": [1.951, 1.951], "LDA": [1.991, 1.991], "HSE06": [1.945, 1.945]}, "agreement": "Every method puts the defect's binding energy to the wall within 0.02 of zero. The methods agree on the sign of the barrier of the step through the defect, as the mean of its two directions, less the clean wall's, and span 25% of the largest value. Every method puts the highest climb to pass the defect, in the harder direction, less the clean wall's barrier within 0.02 of zero.", "as_the_wall_passes": {"states": ["defect deep in A", "wall 7.5 Å below the defect", "top of band 1", "wall 2.5 Å below the defect", "top of band 2", "wall 2.5 Å above the defect", "top of band 3", "wall 7.5 Å above the defect", "defect deep in B"], "energies_eV": {"r²SCAN+rVV10": [0.0, 0.001, 2.089, -0.013, 1.919, 0.047, 2.114, 0.001, 0.0], "r²SCAN": [0.0, 0.001, 2.019, -0.013, 1.869, 0.045, 2.053, 0.002, 0.0], "PBEsol": [0.0, 0.001, 1.892, -0.014, 1.784, 0.044, 1.925, 0.0, 0.0], "LDA": [0.0, 0.0, 1.945, -0.016, 1.818, 0.045, 1.958, -0.001, 0.0], "HSE06": [0.0, 0.001, 1.904, -0.011, 1.761, 0.041, 1.925, 0.002, 0.0]}}, "in_r²SCAN+rVV10": {"clean_wall_energy_mJ_per_m2": -39, "single_domain": {"lattice_Å": {"a": 5.231, "b": 5.018, "c": 5.043}, "change_of_polarisation_as_the_wall_passes_by_Berry_phases_µC_per_cm2": 108.0}, "deep_in_A": {"a vacancy of O": {"distances_of_the_nearest_counter_ions_from_the_empty_site_Å": [2.0, 2.12, 2.15, 3.24]}, "furthest_move_of_a_host_atom": "O, by 0.07 Å"}, "deep_in_B": {"a vacancy of O": {"distances_of_the_nearest_counter_ions_from_the_empty_site_Å": [2.0, 2.12, 2.15, 3.24]}, "furthest_move_of_a_host_atom": "O, by 0.07 Å"}, "at_the_lowest_of_the_wall's_places": {"a vacancy of O": {"distances_of_the_nearest_counter_ions_from_the_empty_site_Å": [2.0, 2.12, 2.16, 3.3]}, "furthest_move_of_a_host_atom": "O, by 0.08 Å"}}, "from_the_last_filled_level_to_the_first_empty_one_on_the_k-mesh_deep_in_A_deep_in_B_and_at_the_lowest_place_eV": {"r²SCAN+rVV10": [1.84, 1.83, 1.82], "HSE06": [2.44, 2.44, 2.43], "with_the_walls_and_no_defect": {"r²SCAN+rVV10": 5.1, "HSE06": 6.25}}, "structure_in_r²SCAN+rVV10": {"about": "The atoms within 3.9 Å of the defect at the lowest of the wall's places, in Å from it.", "atoms": ["Hf -0.644 0.831 -1.704", "Hf -0.670 -1.770 0.945", "Hf 1.878 0.492 0.953", "O 0.609 -0.713 2.253", "O 0.017 2.564 -0.744", "O -0.006 -2.588 -0.773", "O 0.613 1.897 1.906", "O 0.647 -0.571 -2.633", "O 2.535 -1.281 0.009", "O -2.532 -1.300 0.003", "O 2.527 1.321 -0.785", "O -2.523 1.332 -0.779", "O -1.912 -0.574 2.346", "Hf 1.871 -2.111 -1.713", "O -1.869 -0.705 -2.650", "Hf -3.147 0.488 0.957", "O -1.910 2.057 1.915", "Hf -0.652 0.844 3.268", "Hf -0.644 3.461 0.969", "O 0.621 1.915 -3.100", "O 0.618 -3.337 1.904"]}, "run_times": ["r²SCAN+rVV10 relaxation of the unit cell in our DFT code, with starts or steps proposed by the learned potential PET-MAD, and its Berry phases (12 atoms): 73 s on 8 vCPUs (AMD EPYC).", "r²SCAN+rVV10 relaxations and elastic bands of a clean wall in our DFT code, with starts or steps proposed by the learned potential PET-MAD and a rough term for long-range fields (84 atoms): 2,185 s on 16 vCPUs (AMD EPYC).", "r²SCAN+rVV10 single points in our DFT code, with a search for lower electronic states, 3 runs (84 to 168 atoms): 265 to 6,195 s each on 16 vCPUs (AMD EPYC).", "r²SCAN+rVV10 relaxations and elastic bands of the clean wall in the defect's cell, in our DFT code, with starts or steps proposed by the learned potential PET-MAD (168 atoms): 2,914 s on 16 vCPUs (AMD EPYC).", "r²SCAN+rVV10 relaxations of the defect with the wall at one place, in our DFT code, with starts or steps proposed by the learned potential PET-MAD, 6 runs (167 atoms): 176 to 722 s each on 16 vCPUs (AMD EPYC, Intel Xeon).", "r²SCAN+rVV10 relaxations in our DFT code, where the defect's forms at the wall's places differed, from each other's: 3 s on 16 vCPUs (AMD EPYC 9R45).", "a search by the learned potential PET-MAD for forms of the defect with one anion moved far, and r²SCAN+rVV10 relaxations in our DFT code of any low ones, 6 runs: 220 to 393 s each on 16 vCPUs (AMD EPYC, AMD EPYC 9755, Intel Xeon).", "r²SCAN+rVV10 elastic bands of one step of the wall, in our DFT code, with starts or steps proposed by the learned potential PET-MAD, 3 runs (167 atoms): 7,696 to 12,389 s each on 16 vCPUs (AMD EPYC 9755, Intel Xeon).", "r²SCAN relaxation of the unit cell in our DFT code, with starts or steps proposed by the learned potential PET-MAD, and its Berry phases (12 atoms): 61 s on 8 vCPUs (AMD EPYC).", "r²SCAN single points in our DFT code, with a search for lower electronic states, 2 runs (167 to 168 atoms): 803 to 2,281 s each on 16 vCPUs (Intel Xeon).", "PBEsol relaxation of the unit cell in our DFT code, with starts or steps proposed by the learned potential PET-MAD, and its Berry phases (12 atoms): 63 s on 8 vCPUs (AMD EPYC).", "PBEsol single points in our DFT code, with a search for lower electronic states, 2 runs (167 to 168 atoms): 190 to 807 s each on 16 vCPUs (Intel Xeon).", "LDA relaxation of the unit cell in our DFT code, with starts or steps proposed by the learned potential PET-MAD, and its Berry phases (12 atoms): 55 s on 8 vCPUs (AMD EPYC).", "LDA single points in our DFT code, with a search for lower electronic states, 2 runs (167 to 168 atoms): 209 to 369 s each on 16 vCPUs (AMD EPYC).", "HSE06 relaxation of the unit cell in our DFT code, with starts or steps proposed by the learned potential PET-MAD (12 atoms): 63 s on 8 vCPUs (AMD EPYC).", "HSE06 single points in our DFT code, with a search for lower electronic states, 2 runs (167 to 168 atoms): 111 to 203 s each on one H100."]}